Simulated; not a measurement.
{"formula": "MnFe6Ge6", "space_group": "P6/mmm", "property": "electric field gradients and quadrupole couplings", "method": {"name": "r²SCAN", "program": "dft", "known_error": "In our tests on 74 crystals, none a known magnet or with a U, 83 quadrupole couplings lay typically 10% from the measured ones, but small ones can be far off, and in four salts with nearly degenerate d orbitals Fe's Mössbauer splittings were mostly 1.6 to 3 times too large."}, "notes": ["The gradients are for atoms at rest. Vzz is the tensor's principal value of largest size. A coupling is the size of eQVzz/h, for the isotope's tabulated quadrupole moment Q (Stone, IAEA, INDC(NDS)-0833, 2021). A site's number counts its element's sites in the structure's order.", "The gradients are those of the magnetic state, whose order, uneven filling of the orbitals or slight distortion can give a site a gradient or an asymmetry that the structure's symmetry forbids. Where it makes a site's atoms differ, the largest is given. An NQR line leaves out the hyperfine field of that order, which would split it.", "The remaining notes are on the crystal's structure and ground state.", "r²SCAN puts the magnetic metals Cr, Fe and Co too low in energy beside many of their compounds, so one that has been made can seem unstable, most of all where that element is among its competing phases.", "r²SCAN can give a metal moments that are too large, or that the real one lacks, and can choose the wrong order."], "caution": "Some of these results are doubtful; see the notes after them.", "values": {"sites": {"Mn": {"Vzz_1e21_V_per_m2": -0.61, "asymmetry": 0.0, "Vzz_axis": "along c (towards a neighbouring Ge)", "isotope": "55Mn", "quadrupole_coupling_size_MHz": 4.86, "highest_NQR_line_MHz": 1.46}, "Fe": {"Vzz_1e21_V_per_m2": -4.35, "asymmetry": 0.12}, "Ge1": {"Vzz_1e21_V_per_m2": -15.7, "asymmetry": 0.0, "isotope": "73Ge", "quadrupole_coupling_size_MHz": 74.4, "highest_NQR_line_MHz": 12.4}, "Ge2": {"Vzz_1e21_V_per_m2": -15.0, "asymmetry": 0.0, "isotope": "73Ge", "quadrupole_coupling_size_MHz": 71.1, "highest_NQR_line_MHz": 11.8}, "Ge3": {"Vzz_1e21_V_per_m2": -0.76, "asymmetry": 0.0, "isotope": "73Ge", "quadrupole_coupling_size_MHz": 3.59, "highest_NQR_line_MHz": 0.598}}}, "structure": {"cell": {"a": 5.012, "c": 8.121}, "sites": [["Mn", "1a", 0, 0, 0], ["Fe", "6i", 0.5, 0, 0.2484], ["Ge", "2c", "1/3", "2/3", 0], ["Ge", "2d", "1/3", "2/3", 0.5], ["Ge", "2e", 0, 0, 0.3383]], "relaxed_in": "r²SCAN", "starting_structure": "a calculated one, made by putting other elements into a structure from the Materials Project or the Crystallography Open Database and relaxing it with the learned potential PET-OMat"}, "ground_state": {"method": "r²SCAN", "program": "dft", "energy_above_hull_meV_per_atom": 37, "magnetic_order": "ferromagnetic"}, "notes_on_the_results": {"notes": ["By Löwdin's projections, Mn's d orbitals hold 5.60 electrons, and dxy + dx²−y² − (dxz + dyz)/2 − dz² is −0.01, with z along the axis of Vzz. These counts move charge from anions to cations, so they compare only between sites with like neighbours, and to about 0.03 electron. A positive imbalance makes Vzz more positive, but uneven p orbitals, which aren't counted, often outweigh it.", "At Fe, Ge1, Ge2 and Ge3, a coarser mesh of k-points may change the gradient by up to a quarter, or by 0.04 × 10²¹ V/m² where it is small."]}, "run_times": {"this_property": ["r²SCAN single point with electric field gradients, 2 runs (13 atoms, spin-polarised): 27 s (600 k-points) and 45 s (1,352 k-points) on 16 vCPUs (AMD EPYC).", "r²SCAN single point (13 atoms, 600 k-points, spin-polarised): 27 s on 16 vCPUs (AMD EPYC).", "Together these used 26 vCPU-minutes."]}}